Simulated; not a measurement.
{"formula": "LiBaGdS3", "space_group": "Cmcm", "property": "effective masses", "method": {"name": "r²SCAN without spin–orbit coupling or phonons, as the bare bands' conductivity masses, averaged over each edge's carriers at 300 K", "program": "The DFT code and BoltzTraP2 26.3.1", "known_error": "We have no test on magnets, whose masses depend strongly on the functional."}, "notes": ["A carrier's mass is the harmonic mean over directions.", "The distance to the next band is the least at one k-point, among the states within 0.1 eV of the edge.", "Spin–orbit coupling on its heavy atoms can change the masses markedly.", "The moments are held in their order, which a real crystal may have lost at 300 K. Another order, even of nearly the same energy, can halve or double a heavy mass.", "The magnetic cell is 4 times as large as the crystal's primitive cell. That folds the bands, so the next band can be the same one, brought from another wavevector.", "The remaining notes are on the crystal's structure and ground state.", "The gap in r²SCAN is typically 20 to 30% too narrow, by our tests.", "r²SCAN can choose the wrong magnetic order, or give one to a crystal that really has none."], "values": {"electron_mass_mₑ": 0.54, "electron_masses_by_direction_mₑ": {"along a": 0.36, "along b": 0.61, "along c": 0.85}, "electron_density_of_states_mass_mₑ": 0.56, "effective_density_of_conduction_states_at_300_K_per_cm3": 1.1e+19, "distance_to_the_next_conduction_band_of_its_spin_eV": 0.53, "hole_mass_mₑ": 1.2, "hole_masses_by_direction_mₑ": {"along c": 1.0, "along b": 1.3, "along a": 1.5}, "hole_density_of_states_mass_mₑ": 2.0, "effective_density_of_valence_states_at_300_K_per_cm3": 7e+19, "distance_to_the_next_valence_band_of_its_spin_eV": 0.0}, "structure": {"cell": {"a": 4.123, "b": 13.523, "c": 10.394}, "sites": [["Li", "4c", 0, 0.4711, 0.25], ["Ba", "4c", 0, 0.7452, 0.25], ["Gd", "4a", 0, 0, 0], ["S", "4c", 0, 0.0669, 0.25], ["S", "8f", 0, 0.3693, 0.0632]], "relaxed_in": "r²SCAN", "starting_structure": "a calculated one from the Open Quantum Materials Database"}, "ground_state": {"method": "r²SCAN", "program": "dft", "energy_above_hull_meV_per_atom": 0, "magnetic_order": "antiferromagnetic"}, "notes_on_the_results": {"notes": ["The remaining notes are on the crystal's structure and ground state.", "The crystal's relaxation began in space group Pnma with 24 atoms in the primitive cell, and ended within 0.03 Å of the higher symmetry of space group Cmcm."]}, "run_times": {"this_property": ["r²SCAN single point with band energies, 10 runs (48 atoms, 36 k-points, spin-polarised): from 1.8 min (bands at 20 k-points) to 12 min (bands at 160 k-points) on 16 vCPUs, summing to 60 min.", "BoltzTraP2, band interpolation and Boltzmann transport (48 atoms, 24 bands, 647 irreducible k-points): 13 s on 4 vCPUs (AMD EPYC).", "Together these used 16 vCPU-hours."]}}